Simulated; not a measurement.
{"formula": "NaZr2VF11", "space_group": "C2/m", "property": "band gap", "method": {"name": "HSE06, without phonons or spin–orbit coupling", "program": "dft", "known_error": "In our tests on 44 magnetic insulators of 3d metals, HSE06 missed the measured gap, mostly an edge of absorption, by 0.7 eV on average, and was usually too wide."}, "notes": ["Whether the gap is direct is judged in the zone of the magnetic cell, which is twice as large as the crystal's primitive cell and folds its bands.", "Excitations within a partly filled d shell can absorb light far below this gap.", "The remaining notes are on the crystal's structure and ground state.", "r²SCAN+U can choose the wrong magnetic order, or give one to a crystal that really has none."], "values": {"band_gap_eV": 3.16, "gap_type": "direct", "least_direct_gap_eV": 3.16, "sizes_of_the_largest_moments_within_atomic_spheres_μB": {"V": 2.28}}, "structure": {"cell": {"a": 9.19, "b": 6.764, "c": 7.808, "beta": 116.34}, "sites": [["Na", "2a", 0, 0, 0], ["Zr", "4i", 0.4966, 0, 0.7662], ["V", "2c", 0, 0, 0.5], ["F", "2d", 0, 0.5, 0.5], ["F", "4g", 0, 0.329, 0], ["F", "4i", 0.2511, 0, 0.6479], ["F", "4i", 0.2658, 0, 0.1068], ["F", "8j", 0.0125, 0.2064, 0.3077]], "relaxed_in": "r²SCAN+U (U = 1 eV on V)", "starting_structure": "a calculated one from the Materials Project"}, "ground_state": {"method": "r²SCAN+U", "program": "dft", "energy_above_hull_meV_per_atom": 0, "band_gap_eV": 2.14, "magnetic_order": "antiferromagnetic"}, "run_times": {"this_property": ["HSE06 single point with band energies (30 atoms, 18 k-points, bands at 9 k-points, spin-polarised): 1.9 min on 16 vCPUs (AMD EPYC)."]}}